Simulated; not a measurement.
{"formula": "Y2Pd2Ga3", "space_group": "C2/m", "property": "optical response and colour of a metal", "method": {"name": "r²SCAN", "program": "dft", "known_error": "In our tests on 21 metals, its reflectance near 633 nm missed the measured one by 4 percentage points in the median, but by 19 to 28 in copper, TiN and AuAl₂, and in an earlier test by 38 in VN."}, "notes": ["The spectrum is that of independent particles, without local fields or spin–orbit coupling. The free electrons' damping isn't calculated, but taken as 0.1 eV. The transitions between bands are smeared by 0.1 eV, and their lifetimes, which would smooth peaks and dips, are left out.", "A reflectance is a flat surface's at normal incidence, and the colour is that of its mirror reflection in daylight. They and ε are means over polarisations. The film is free-standing and has that mean ε, and the sunlight is AM1.5G. The sphere is far smaller than the wavelength, and a value for a range is a mean over photon energy.", "The lowest plasmon is taken as the first energy at which ε₁ rises through zero with an ε₂ under 2, or under 5 if that zero is sharp. The strongest peak of energy loss can lie far higher. Over 8 eV ε₁ often grazes zero, so the plasmon can be many eV wide, and another zero could have counted. Its energy hasn't been tested against measurement."], "values": {"unscreened_plasma_energy_of_free_electrons_eV": 4.04, "least_unscreened_plasma_energy_over_polarisations_eV": 3.35, "polarisation_of_plasmon_and_onset": "in the direction in which the crystal conducts best", "lowest_plasmon_eV": 13.75, "interband_onset_eV": null, "reflectance_percent": {"450 nm": 49, "550 nm": 52, "633 nm": 60, "650 nm": 61}, "permittivity_at_633_nm": {"ε1": -6.5, "ε2": 16}, "interband_ε2": {"0.5 eV": 86, "0.75 eV": 62, "1 eV": 34, "1.25 eV": 32, "1.5 eV": 25, "2 eV": 15, "3 eV": 8.7, "5 eV": 7.5}, "plasmonic_quality_−ε1/ε2_at_633_nm": 0.41, "colour_CIELAB": {"L*": 78, "a*": 3, "b*": 5, "C*": 5}, "sunlight_absorbed_by_an_opaque_piece_percent": 38, "daylight_through_a_10_nm_film_percent": 31, "width_of_hyperbolic_range_eV": 0.0, "absorption_of_a_small_sphere_in_water_um2_per_um3": {"400 to 700 nm": 22, "700 to 1350 nm": 4.8}, "mean_interband_ε2_from_800_to_2500_nm": 46}, "structure": {"cell": {"a": 10.001, "b": 4.357, "c": 6.629, "beta": 113.47}, "sites": [["Y", "4i", 0.3478, 0, 0.2266], ["Pd", "4i", 0.3639, 0, 0.7755], ["Ga", "2a", 0, 0, 0], ["Ga", "4i", 0.1115, 0, 0.4378]], "relaxed_in": "r²SCAN", "starting_structure": "a calculated one from the Alexandria database"}, "ground_state": {"method": "r²SCAN", "program": "dft", "energy_above_hull_meV_per_atom": 68, "magnetic_order": "none"}, "notes_on_the_results": {"notes": ["The free electrons' plasma energy is 4.04 eV (4.3 along b, 4.3 at 7° from a and 3.3 nearly perpendicular to the ab plane). The plasmon is given for light polarised in the direction in which the crystal conducts best. That polarisation's ε₁ first rises through zero at 1.13 eV, but with an ε₂ of 27 that is too damped to count as a plasmon. The lowest zero that is sharp, or has little loss, is the plasmon at 13.75 eV.", "For light polarised in the direction in which the crystal conducts best, the ε₂ of the transitions between bands is already over 1 at 0.3 eV, the lowest energy that is looked at, so no onset is given. A clear window, in which it stays under 1 just above the plasmon, is looked for only where the plasmon lies under 5 eV.", "At 633 nm, depending on the polarisation, the reflectance runs from 58 to 63%, a contrast of 5 points.", "The absorption of a small sphere of it in water has no strong, clear peak between 0.5 and 5 eV, but rises to 64 μm² per μm³ by 5 eV. The sphere's plasmon needs ε₁ near −3.5 and a small ε₂.", "From 2.19 eV to 5.04 eV, ε₁ is negative for one polarisation and positive for another, and that is the widest of several such stretches. But to count as hyperbolic it has to be larger in size than ε₂ in both, and no such range is 0.05 eV wide. Within that stretch it comes nearest at 2.40 eV, where ε is −9.2 + 16i at 41° from a and 3.2 + 10i at 17° from c."]}, "run_times": {"this_property": ["r²SCAN single point with independent-particle optics (7 atoms, 480 k-points, 240-point k-mesh for the optics, 109 bands, k·p interpolation between the k-points): 87 s on 4 vCPUs (AMD EPYC)."]}}